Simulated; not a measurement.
{"series": "Ions by the loss of NMe2 from Se(NMe2)X, in the gas", "what_changes": "the ligand X", "about": "These values are gathered from the members' own records, and the series may have further members that aren't given here. A pair of members is compared in the methods that have both. The methods disagree on it if two put it in opposite orders, each by more than any stated margin, and it's otherwise too close to tell if one is within that margin. Signs are counted likewise. A percentage is null where the mean size is within the margin. Agreement between methods doesn't show that they're right.", "quantities": [{"quantity": "the threshold at 0 K of dissociative attachment, with the electron on what is lost, in eV", "methods_and_checks": ["A threshold is the least energy that an electron has to bring for the parts at rest, with no barrier or resonance calculated, and a negative one means that the step gives out energy. Single points in PySCF, in a triple-zeta basis with diffuse functions (quadruple zeta for CCSD(T)), on ωB97X-D3(BJ) structures, with a shared spin–orbit shift and, unless the value is vertical, zero-point energy. A member may never have been made. Each ion has the lowest form that any start reached. Other isomers weren't searched for, and may lie lower. Thresholds of attachment aren't checked against measurements."], "members": [{"member": "e⁻ + SeH(NMe2) → SeH + NMe2⁻ (X = H)", "ωB97M-V": 1.51, "PBE0-D3(BJ)": 1.55, "r²SCAN-D4": 1.42, "B2GP-PLYP-D3(BJ)": 1.54, "CCSD(T)": 1.54}, {"member": "e⁻ + SeCl(NMe2) → SeCl + NMe2⁻ (X = Cl)", "ωB97M-V": 1.82, "PBE0-D3(BJ)": 1.87, "r²SCAN-D4": 1.78, "B2GP-PLYP-D3(BJ)": 1.9, "CCSD(T)": 1.89}, {"member": "e⁻ + Se(NMe2)2 → Se(NMe2) + NMe2⁻ (X = NMe2, dimethylamido)", "ωB97M-V": 1.31, "PBE0-D3(BJ)": 1.3, "r²SCAN-D4": 1.14, "B2GP-PLYP-D3(BJ)": 1.31, "CCSD(T)": 1.39}, {"member": "e⁻ + Se(NMe2)(OH) → Se(OH) + NMe2⁻ (X = OH, hydroxo)", "ωB97M-V": 1.75, "PBE0-D3(BJ)": 1.78, "r²SCAN-D4": 1.67, "B2GP-PLYP-D3(BJ)": 1.79, "CCSD(T)": 1.81}], "agreement": {"margin": 0.05, "all methods": {"on_each_member's_sign": {"agree": 4, "disagree": 0}, "on_each_pair's_order": {"agree": 6, "disagree": 0}}, "PBE0-D3(BJ) against ωB97M-V": {"on_each_member's_sign": {"agree": 4, "disagree": 0}, "on_each_pair's_order": {"agree": 6, "disagree": 0}, "mean_difference": 0.0275, "mean_absolute_difference_as_percent_of_the_mean_size": 2.0, "mean_absolute_difference_in_changes_between_members_as_percent_of_their_mean_size": 10.7}, "r²SCAN-D4 against ωB97M-V": {"on_each_member's_sign": {"agree": 4, "disagree": 0}, "on_each_pair's_order": {"agree": 6, "disagree": 0}, "mean_difference": -0.095, "mean_absolute_difference_as_percent_of_the_mean_size": 5.9, "mean_absolute_difference_in_changes_between_members_as_percent_of_their_mean_size": 22.6}, "B2GP-PLYP-D3(BJ) against ωB97M-V": {"on_each_member's_sign": {"agree": 4, "disagree": 0}, "on_each_pair's_order": {"agree": 6, "disagree": 0}, "mean_difference": 0.0375, "mean_absolute_difference_as_percent_of_the_mean_size": 2.3, "mean_absolute_difference_in_changes_between_members_as_percent_of_their_mean_size": 14.1}, "CCSD(T) against ωB97M-V": {"on_each_member's_sign": {"agree": 4, "disagree": 0}, "on_each_pair's_order": {"agree": 6, "disagree": 0}, "mean_difference": 0.06, "mean_absolute_difference_as_percent_of_the_mean_size": 3.8, "mean_absolute_difference_in_changes_between_members_as_percent_of_their_mean_size": 9.0}}}, {"quantity": "the threshold at 0 K of dissociative ionisation, in eV", "methods_and_checks": ["A threshold is the least energy that an electron has to bring for the parts at rest, with no barrier or resonance calculated, and a negative one means that the step gives out energy. Single points in PySCF, in a triple-zeta basis with diffuse functions (quadruple zeta for CCSD(T)), on ωB97X-D3(BJ) structures, with a shared spin–orbit shift and, unless the value is vertical, zero-point energy. A member may never have been made. Each ion has the lowest form that any start reached. Other isomers weren't searched for, and may lie lower. The check that follows covers only the members that are marked as within it. On 16 measured thresholds of dissociative ionisation (of halomethanes, three hydrides and three carbonyls), ωB97M-V is off by a mean of 0.25 eV (2.1%), which passes the limit of 3% that was set beforehand, as do its trends."], "members": [{"member": "e⁻ + SeH(NMe2) → SeH⁺ + NMe2 + 2 e⁻ (X = H)", "ωB97M-V": 11.75, "PBE0-D3(BJ)": 11.73, "r²SCAN-D4": 11.63, "B2GP-PLYP-D3(BJ)": 11.72, "CCSD(T)": 11.8}, {"member": "e⁻ + SeCl(NMe2) → SeCl⁺ + NMe2 + 2 e⁻ (X = Cl)", "ωB97M-V": 11.62, "PBE0-D3(BJ)": 11.55, "r²SCAN-D4": 11.42, "B2GP-PLYP-D3(BJ)": 11.63, "CCSD(T)": 11.73}, {"member": "e⁻ + Se(NMe2)2 → Se(NMe2)⁺ + NMe2 + 2 e⁻ (X = NMe2, dimethylamido)", "ωB97M-V": 9.53, "PBE0-D3(BJ)": 9.5, "r²SCAN-D4": 9.31, "B2GP-PLYP-D3(BJ)": 9.42, "CCSD(T)": 9.49}, {"member": "e⁻ + Se(NMe2)(OH) → Se(OH)⁺ + NMe2 + 2 e⁻ (X = OH, hydroxo)", "ωB97M-V": 11.34, "PBE0-D3(BJ)": 11.27, "r²SCAN-D4": 11.15, "B2GP-PLYP-D3(BJ)": 11.33, "CCSD(T)": 11.46}], "agreement": {"margin": 0.05, "all methods": {"on_each_member's_sign": {"agree": 4, "disagree": 0}, "on_each_pair's_order": {"agree": 6, "disagree": 0}}, "PBE0-D3(BJ) against ωB97M-V": {"on_each_member's_sign": {"agree": 4, "disagree": 0}, "on_each_pair's_order": {"agree": 6, "disagree": 0}, "mean_difference": -0.0475, "mean_absolute_difference_as_percent_of_the_mean_size": 0.4, "mean_absolute_difference_in_changes_between_members_as_percent_of_their_mean_size": 2.7}, "r²SCAN-D4 against ωB97M-V": {"on_each_member's_sign": {"agree": 4, "disagree": 0}, "on_each_pair's_order": {"agree": 6, "disagree": 0}, "mean_difference": -0.182, "mean_absolute_difference_as_percent_of_the_mean_size": 1.7, "mean_absolute_difference_in_changes_between_members_as_percent_of_their_mean_size": 4.5}, "B2GP-PLYP-D3(BJ) against ωB97M-V": {"on_each_member's_sign": {"agree": 4, "disagree": 0}, "on_each_pair's_order": {"agree": 6, "disagree": 0}, "mean_difference": -0.035, "mean_absolute_difference_as_percent_of_the_mean_size": 0.4, "mean_absolute_difference_in_changes_between_members_as_percent_of_their_mean_size": 5.5}, "CCSD(T) against ωB97M-V": {"on_each_member's_sign": {"agree": 4, "disagree": 0}, "on_each_pair's_order": {"agree": 6, "disagree": 0}, "mean_difference": 0.06, "mean_absolute_difference_as_percent_of_the_mean_size": 0.7, "mean_absolute_difference_in_changes_between_members_as_percent_of_their_mean_size": 7.8}}}, {"quantity": "the threshold at 0 K of dissociative attachment, with the electron on what remains, in eV", "methods_and_checks": ["A threshold is the least energy that an electron has to bring for the parts at rest, with no barrier or resonance calculated, and a negative one means that the step gives out energy. Single points in PySCF, in a triple-zeta basis with diffuse functions (quadruple zeta for CCSD(T)), on ωB97X-D3(BJ) structures, with a shared spin–orbit shift and, unless the value is vertical, zero-point energy. A member may never have been made. Each ion has the lowest form that any start reached. Other isomers weren't searched for, and may lie lower. Thresholds of attachment aren't checked against measurements."], "members": [{"member": "e⁻ + SeH(NMe2) → SeH⁻ + NMe2 (X = H)", "ωB97M-V": -0.1, "PBE0-D3(BJ)": -0.14, "r²SCAN-D4": -0.3, "B2GP-PLYP-D3(BJ)": -0.06, "CCSD(T)": -0.07}, {"member": "e⁻ + SeCl(NMe2) → SeCl⁻ + NMe2 (X = Cl)", "ωB97M-V": -0.11, "PBE0-D3(BJ)": -0.07, "r²SCAN-D4": -0.15, "B2GP-PLYP-D3(BJ)": -0.01, "CCSD(T)": -0.04}, {"member": "e⁻ + Se(NMe2)2 → Se(NMe2)⁻ + NMe2 (X = NMe2, dimethylamido)", "ωB97M-V": 0.38, "PBE0-D3(BJ)": 0.39, "r²SCAN-D4": 0.21, "B2GP-PLYP-D3(BJ)": 0.42, "CCSD(T)": 0.41}, {"member": "e⁻ + Se(NMe2)(OH) → Se(OH)⁻ + NMe2 (X = OH, hydroxo)", "ωB97M-V": 0.5, "PBE0-D3(BJ)": 0.51, "r²SCAN-D4": 0.39, "B2GP-PLYP-D3(BJ)": 0.55, "CCSD(T)": 0.54}], "agreement": {"margin": 0.05, "all methods": {"on_each_member's_sign": {"agree": 3, "disagree": 0, "too_close_to_tell": 1}, "on_each_pair's_order": {"agree": 5, "disagree": 0, "too_close_to_tell": 1}}, "PBE0-D3(BJ) against ωB97M-V": {"on_each_member's_sign": {"agree": 4, "disagree": 0}, "on_each_pair's_order": {"agree": 5, "disagree": 0, "too_close_to_tell": 1}, "mean_difference": 0.005, "mean_absolute_difference_as_percent_of_the_mean_size": 9.2, "mean_absolute_difference_in_changes_between_members_as_percent_of_their_mean_size": 10.4}, "r²SCAN-D4 against ωB97M-V": {"on_each_member's_sign": {"agree": 4, "disagree": 0}, "on_each_pair's_order": {"agree": 5, "disagree": 0, "too_close_to_tell": 1}, "mean_difference": -0.13, "mean_absolute_difference_as_percent_of_the_mean_size": 47.7, "mean_absolute_difference_in_changes_between_members_as_percent_of_their_mean_size": 23.4}, "B2GP-PLYP-D3(BJ) against ωB97M-V": {"on_each_member's_sign": {"agree": 3, "disagree": 0, "too_close_to_tell": 1}, "on_each_pair's_order": {"agree": 5, "disagree": 0, "too_close_to_tell": 1}, "mean_difference": 0.0575, "mean_absolute_difference_as_percent_of_the_mean_size": 21.1, "mean_absolute_difference_in_changes_between_members_as_percent_of_their_mean_size": 8.2}, "CCSD(T) against ωB97M-V": {"on_each_member's_sign": {"agree": 3, "disagree": 0, "too_close_to_tell": 1}, "on_each_pair's_order": {"agree": 5, "disagree": 0, "too_close_to_tell": 1}, "mean_difference": 0.0425, "mean_absolute_difference_as_percent_of_the_mean_size": 15.6, "mean_absolute_difference_in_changes_between_members_as_percent_of_their_mean_size": 5.6}}}]}